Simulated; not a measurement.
{"title": "CHF₃ breaking its C–F bond, on bare C54-TiSi₂(001)", "sort": "an etchant's dissociation", "process": "chemical etching, by neutral molecules or atoms in a vacuum, with no ions, light or solvent", "equation": "the surface + CHF₃(g) → CHF₂ (on 1 Si and 1 Ti) + F (on 1 Ti)", "notation": "A star marks an atom that is bound to the rest of the solid, a dot a dangling bond, and (g) one molecule or atom in the gas.", "surface": "bare C54-TiSi₂(001).", "molecules": ["CHF₃, trifluoromethane"], "series": [{"series": "A molecule breaks one of its bonds on a bare surface (the surface: bare C54-TiSi₂(001))", "what_changes": "the etchant", "here": "CHF₃"}, {"series": "A molecule breaks one of its bonds on a bare surface (the etchant: CHF₃)", "what_changes": "the surface and its site", "here": "bare C54-TiSi₂(001)"}], "method": {"slab": "The slab was cut from the bulk crystal, with 4 atomic layers. The lowest 2 are held at the bulk's places. For this record DFT relaxed all but the 48 held atoms of the slab's 96 (Ti₃₂Si₆₄), in a periodic cell of 12.55 by 12.62 Å at 98° (1.57 nm²) that is 22.5 Å high.", "dft": "Plane-wave PAW DFT, with a cutoff of 570 eV (around which the plane waves fade out), a 3×3 mesh of k-points centred on Γ, Gaussian smearing of 0.2 eV and a dipole correction. Each gas is one molecule in a box, at the same cutoff. Structures were converged on r²SCAN+rVV10's own forces, to 0.03 eV/Å unless a doubt says otherwise, by our optimiser, in which a learned potential only chooses the next point. Each energy is then a single point with a search for lower electronic states, magnetic ones included. The values in rev-vdW-DF2 and RPBE are such single points on r²SCAN+rVV10's structures, and not those methods' own minima or saddles. RPBE has no dispersion term, so can put a state that dispersion binds, as it does a large adsorbed molecule, far too high.", "search": "Paths were searched with the potential PET-MAD (PET-MAD-S 1.6, learned from r²SCAN without spin), with D3(BJ) added. From 16 choices of reacting atoms it relaxed 304 poses with the bonds half made, tried to climb from 60 of them to saddles, and drove the bonds from 30 other starts, and found 55 paths, repeats included. The choices were of these sorts: with only F drawn to Si; with only F drawn to Ti; with F drawn to Si and C to Si; with F drawn to Ti and C to Si; with F drawn to Si and C to Ti. 7 of the lowest paths were then tried in DFT. The record gives one that runs downhill from the gas if there is one, and otherwise the lowest, preferring those without side reactions. Each saddle has a negative curvature in DFT, and was followed down on both sides. A lower path, or another reaction altogether, may exist. Any barrier between the gas and the path's start wasn't searched for in DFT. Beside those counts, a second search from 40 new starts, with another learned potential, offered DFT no further path. DFT's search for the path ran out of steps or time, and left lower saddles that it had converged but not followed. They may belong to other motions, such as a fragment's hop. The lowest product was sought from poses of the whole gas, and then by 396 relaxations in another learned potential, with the fragments set down at random sites or as in like cases' products. DFT relaxed 4 of the forms that those searches gave. The times that are listed leave out those searches' runs on the potentials.", "zero_point_terms": "They are harmonic, from the vibrations of 16 atoms at and around the reacting bonds, with all the others held.", "warnings": "The optimiser's points go through the program's interface for dynamics, which can warn of a trajectory's energy whenever the search jumps to an unrelated structure. A real change of electronic state at a given structure shows against its single point, and is then listed as a doubt."}, "known_errors": ["This sort of step hasn't been checked against measurements. Where 17 saddles from the same search were set against experiments, mostly for small molecules on silicon and metals, r²SCAN+rVV10's energy from the gas was off by 0.38 eV on average (70% of their mean size), and too low in 16. In a related check of 14 measured bonds of H, O, Cl and I atoms to metals, r²SCAN+rVV10 overbound by a mean 12% (28% in the four with a halogen), where RPBE erred by 5%.", "In a random 44 steps with a whole barrier, a harder search from another seed moved that by a mean 0.04 eV (3%), and lowered no highest saddle by over 0.05 eV, but in two it found only a barrier 0.3 or 0.5 eV (5 or 48%) higher. Of eight with a partial or stray path, it lowered one by 1.05 eV (75% of those barriers' mean). Of 11 with no barrier, it gave a saddle in one. ", "Energies are electronic ones, extrapolated to no smearing, with no zero-point, thermal or entropy terms and no spin–orbit coupling. They hold for this slab and coverage, and the slab's size wasn't varied for this case."], "doubts": ["Some of these results are doubtful; see the notes after them."], "reacting_bonds": {"mechanism_searched": "One C–F bond parts. The halves were drawn towards open atoms of the surface, but are free to end anywhere, or to part further.", "site_and_mechanism": "with only F drawn to Si", "bonds_to_break": ["F99–C97"], "pairs_that_the_search_drew_together": ["Si81–F99"]}, "outcome": "One saddle was found on the path. The lowest product found with no other bond of the gas parted is another form of CHF₂ (on 1 Si and 1 Ti) + F (on 1 Ti).", "values": [{"quantity": "barrier, with further reactions", "definition": "The energy of the saddle less that of the path's start. It isn't that of the equation as written, since other bonds have changed too (in the saddle, Si81–Si93, Si83–Si95 and Si84–Si96 parted or parting; in the path's start, Si81–Si93, Si82–Si94, Si83–Si95 and Si84–Si96 parted).", "eV": null, "withheld_because": ["The single point of the saddle, whose energy is the one used, lies 0.35 eV below the run that made its structure, so the two are probably in different electronic states."]}, {"quantity": "saddle's energy from the gas, with further reactions", "definition": "The energy of the saddle less that of the reactants apart. It's negative where the saddle lies below the gas's level. It isn't that of the equation as written, since other bonds have changed too (in the saddle, Si81–Si93, Si83–Si95 and Si84–Si96 parted or parting).", "eV": null, "withheld_because": ["The single point of the saddle, whose energy is the one used, lies 0.35 eV below the run that made its structure, so the two are probably in different electronic states."]}, {"quantity": "reverse barrier, with further reactions", "definition": "The energy of the saddle less that of the path's end. It isn't that of the equation as written, since other bonds have changed too (in the saddle, Si81–Si93, Si83–Si95 and Si84–Si96 parted or parting; in the path's end, Si81–Si93 parted).", "eV": null, "withheld_because": ["The single point of the saddle, whose energy is the one used, lies 0.35 eV below the run that made its structure, so the two are probably in different electronic states."]}, {"quantity": "largest rise, with further reactions", "definition": "Each method's own largest rise from one state to a later one, between the reactants and the products, among the states that it calculated. In r²SCAN+rVV10 it's from the path's start to the saddle. It isn't that of the equation as written, since other bonds have changed too (in the saddle, Si81–Si93, Si83–Si95 and Si84–Si96 parted or parting; in the path's start, Si81–Si93, Si82–Si94, Si83–Si95 and Si84–Si96 parted).", "eV": null, "withheld_because": ["The single point of the saddle, whose energy is the one used, lies 0.35 eV below the run that made its structure, so the two are probably in different electronic states."]}, {"quantity": "adsorption energy", "definition": "The energy of the adsorbed complex less that of the reactants apart. It's negative where the gas binds, before it reacts. Only places near the reacting sites were searched.", "eV": {"r²SCAN+rVV10": -0.49, "rev-vdW-DF2": -0.39, "RPBE": 0.04}, "agreement": "The slab's 2 methods with dispersion agree on the sign, and span 0.10 eV, or 20% of r²SCAN+rVV10's value. RPBE, without dispersion, has the opposite sign to r²SCAN+rVV10.", "zero_point_term_to_add_eV": {"r²SCAN+rVV10": 0.02}}, {"quantity": "reaction energy, with further reactions", "definition": "The energy of the path's end less that of the reactants apart. It's negative where the step releases energy. The product is the minimum in which this path ends, and may not be the lowest. It isn't that of the equation as written, since other bonds have changed too (in the path's end, Si81–Si93 parted).", "eV": {"r²SCAN+rVV10": -2.55, "rev-vdW-DF2": -2.41, "RPBE": -1.67}, "agreement": "The slab's 2 methods with dispersion agree on the sign, and span 0.14 eV, or 5% of r²SCAN+rVV10's value. RPBE, without dispersion, has the same sign as r²SCAN+rVV10.", "zero_point_term_to_add_eV": {"r²SCAN+rVV10": -0.03}}, {"quantity": "reaction energy to the lowest product found", "definition": "The energy of the same bond's splitting, to the lowest product of a separate search over sites and conformers, which a learned potential proposed and DFT relaxed. No path to that product was calculated. This case's series take this value. In it C97 is bonded to H98, F100, F101 and Si86; F99 is bonded to Ti73.", "eV": {"r²SCAN+rVV10": -2.79, "rev-vdW-DF2": -2.63, "RPBE": -1.9}, "agreement": "The slab's 2 methods with dispersion agree on the sign, and span 0.16 eV, or 6% of r²SCAN+rVV10's value. RPBE, without dispersion, has the same sign as r²SCAN+rVV10."}], "notes": ["No rate is given, since the barrier or the vibrations that were calculated don't support one."], "states": {"about": "All of these are r²SCAN+rVV10's, unless a key names another method. An atom's number is its place in the cell, and a bonded neighbour is any atom within about 1.3 times the sum of the covalent radii, which at a saddle can be a mere contact. Energies count from the surface before the step, with any arriving gas far away. An imaginary wavenumber is from DFT's curvature along a direction that the optimiser's model gave, so its size is a lower limit. Stiff vibrations are the harmonic ones above 1300 cm⁻¹, of the atoms around the reacting bonds alone. Bader's charges are left out where their basins were doubtful, and on a slab with covalent bonds between like atoms, where their signs can mislead. Löwdin's are on another scale, and are too positive by the electrons that their orbitals miss, as their mean shows. Atoms' moments are Hirshfeld's. Where a molecule has no bound empty level, its LUMO is a state of its box. The dipole is the whole cell's, and is positive where its positive end is on top.", "in_order": [{"state": "the surface before the step", "is": "a minimum", "bonded_neighbours_Å": {"Si81": "Si93 2.51, Si58 2.60, Si90 2.72, Si94 2.84, Ti49 2.55, Ti77 2.70, Ti73 2.79, Ti74 2.80"}, "loewdin_charges_e": {"Si81": -0.18, "mean of all atoms": 0.08}, "work_function_eV": 3.84, "dipole_e_Å": 0.05}, {"state": "the arriving gas", "is": "a molecule of CHF₃", "lengths_Å": {"F99–C97": 1.34}, "stiff_vibrations_per_cm": [1378, 1383, 3103], "bonded_neighbours_Å": {"C97": "H98 1.09, F100 1.34, F99 1.34, F101 1.34", "F99": "C97 1.34"}, "loewdin_charges_e": {"C97": 0.82, "F99": -0.25, "mean of all atoms": 0.06}, "homo_lumo_gap_eV": {"r²SCAN+rVV10": 9.86}}, {"state": "the adsorbed complex", "is": "a minimum off the path, the lowest that was found with the gas whole, which may lie at another site", "energy_eV": -0.49, "lengths_Å": {"F99–C97": 1.39, "F99–Ti73": 2.29, "C97–Ti73": 3.35}, "stiff_vibrations_per_cm": [1351, 1374, 3105], "bonded_neighbours_Å": {"Ti73": "F99 2.29, 8 Si at 2.54 to 2.91", "C97": "H98 1.09, F101 1.32, F100 1.32, F99 1.39", "F99": "C97 1.39, Ti73 2.29"}, "loewdin_charges_e": {"Ti73": 0.64, "C97": 0.81, "F99": -0.26, "mean of all atoms": 0.07}, "work_function_eV": 3.75, "dipole_e_Å": 0.12, "other_bonds_since_the_reactants": "Ti73–F99 formed"}, {"state": "the path's start", "is": "a minimum", "energy_eV": -0.5, "lengths_Å": {"F99–C97": 1.39, "Si81–F99": 3.64}, "stiff_vibrations_per_cm": [1349, 1373, 3106], "bonded_neighbours_Å": {"Si81": "Si58 2.42, Si94 2.52, Si90 2.68, Ti74 2.58, Ti49 2.60, Ti73 2.76, Ti77 2.91", "C97": "H98 1.09, F101 1.32, F100 1.32, F99 1.39", "F99": "C97 1.39, Ti77 2.29"}, "loewdin_charges_e": {"Si81": -0.19, "C97": 0.81, "F99": -0.26, "mean of all atoms": 0.07}, "work_function_eV": 3.74, "dipole_e_Å": 0.13, "other_bonds_since_the_reactants": "Ti77–F99, Si85–Si91, Si86–Si89, Si87–Si92 and Si88–Si90 formed, and Si81–Si93, Si82–Si94, Si83–Si95 and Si84–Si96 parted"}, {"state": "the saddle", "is": "a saddle", "lengths_Å": {"F99–C97": 2.26, "Si81–F99": 3.4}, "imaginary_wavenumber_per_cm": 64, "stiff_vibrations_per_cm": [1390, 3118], "bonded_neighbours_Å": {"Si81": "Si58 2.40, Si94 2.55, Si90 2.68, Ti74 2.57, Ti49 2.59, Ti73 2.76, Ti77 2.93", "C97": "H98 1.09, F100 1.29, F101 1.29", "F99": "Ti77 1.86"}, "loewdin_charges_e": {"Si81": -0.15, "C97": 0.54, "F99": -0.47, "mean of all atoms": 0.07}, "moments_muB": {"cell": -0.9, "Si81": 0.0, "C97": -0.49, "F99": -0.03}, "work_function_eV": 4.05, "dipole_e_Å": -0.14, "other_bonds_since_the_reactants": "Ti77–F99, Si85–Si91, Si86–Si89, Si87–Si92 and Si88–Si90 formed, and Si81–Si93, Si82–Si94, Si83–Si95 and Si84–Si96 parted"}, {"state": "the path's end", "is": "a minimum", "energy_eV": -2.55, "lengths_Å": {"F99–C97": 3.41, "Si81–F99": 3.33}, "stiff_vibrations_per_cm": [1314, 3023], "bonded_neighbours_Å": {"Si81": "Si58 2.39, Si94 2.59, Si90 2.65, Ti74 2.55, Ti49 2.57, Ti73 2.75, Ti77 2.86", "C97": "H98 1.10, F100 1.34, F101 1.51, Si91 2.00", "F99": "Ti77 1.80"}, "loewdin_charges_e": {"Si81": -0.14, "C97": 0.23, "F99": -0.45, "mean of all atoms": 0.07}, "work_function_eV": 4.05, "dipole_e_Å": -0.14, "other_bonds_since_the_reactants": "Ti75–F101, Ti77–F99, Si86–Si89, Si88–Si90 and Si91–C97 formed, and Si81–Si93, Si83–Si95 and Si84–Si96 parted"}]}, "structures": {"about": "Positions in Å of the reacting groups and the atoms that hold them, with the vacuum along +z. The minima and saddles are r²SCAN+rVV10's. The slab is periodic in its plane, so two bonded atoms may be printed a cell apart.", "the path's start": "Ti75 9.54 5.44 12.38; Ti77 4.88 3.96 12.45; Si81 3.20 1.58 12.38; Si91 6.81 5.86 12.46; C97 4.87 4.93 15.67; H98 5.36 5.77 15.17; F99 4.71 3.91 14.74; F100 3.65 5.23 16.10; F101 5.58 4.43 16.66", "the saddle": "Ti75 9.52 5.43 12.38; Ti77 4.89 3.94 12.61; Si81 3.19 1.57 12.36; Si91 6.75 5.92 12.43; C97 5.11 5.58 15.80; H98 5.27 6.29 14.99; F99 4.65 3.83 14.45; F100 4.00 5.57 16.45; F101 6.11 5.08 16.45", "the path's end": "Ti75 9.52 5.44 12.43; Ti77 4.82 3.85 12.57; Si81 3.14 1.55 12.33; Si91 6.71 6.08 12.61; C97 7.34 5.74 14.47; H98 7.28 6.62 15.13; F99 4.55 3.79 14.35; F100 6.90 4.67 15.14; F101 8.82 5.51 14.44"}, "notes_on_the_results": {"doubts": ["This four-layer slab takes a slight (2×1) distortion, which is calculated and not a measured one. This clean face is metastable. ", "By the path's start, Si86–Si89 formed, and Si81–Si93, Si82–Si94, Si83–Si95 and Si84–Si96 parted too. The search didn't ask for that, and the energies include it.", "Another proposed path, which might be lower, came to nothing in DFT. It reacted in another way first."]}, "run_times": ["search for the step's paths with the learned potential PET-MAD and D3(BJ), 2 runs (101 atoms): 2,511 to 6,564 s each on 16 vCPUs (AMD EPYC).", "starts for a second search with the learned potential PET-MAD and D3(BJ), 2 runs (101 atoms): 316 to 396 s each on 8 vCPUs (AMD EPYC).", "searches for saddles and their ends with a learned potential, and not DFT, 2 runs (101 atoms): 25 to 137 s each on one shared H100.", "r²SCAN+rVV10 relaxation, with the learned potential PET-MAD choosing the steps, 11 runs (96 to 101 atoms): 184 to 2,674 s each on 16 vCPUs (AMD EPYC, AMD EPYC 9755, Intel Xeon).", "r²SCAN+rVV10 single point, with a search for lower electronic states, 14 runs (96 to 101 atoms): 865 to 2,453 s each on 16 vCPUs (AMD EPYC, AMD EPYC 9755, Intel Xeon, Intel Xeon 6975P-C).", "r²SCAN+rVV10 relaxation of a molecule in the DFT code, with the learned potential PET-MAD choosing the steps (5 atoms): 20 s on 8 vCPUs (AMD EPYC).", "r²SCAN+rVV10 single point of a molecule in the DFT code, with a search for lower electronic states (5 atoms): 22 s on 8 vCPUs (AMD EPYC).", "r²SCAN+rVV10 search for saddles and their ends in the DFT code, with the learned potential PET-MAD choosing the steps, 2 runs (101 atoms): 38,575 to 38,658 s each on 16 vCPUs (AMD EPYC).", "search for the lowest product with the learned potential PET-MAD and D3(BJ) (101 atoms): 778 s on 16 vCPUs (AMD EPYC).", "rev-vdW-DF2 single point of a molecule in the DFT code, with a search for lower electronic states (5 atoms): 11 s on 8 vCPUs (AMD EPYC).", "RPBE single point of a molecule in the DFT code, with a search for lower electronic states (5 atoms): 7 s on 8 vCPUs (AMD EPYC).", "rev-vdW-DF2 single point, with a search for lower electronic states, 5 runs (96 to 101 atoms): 564 to 1,067 s each on 16 vCPUs (AMD EPYC, AMD EPYC 9755, Intel Xeon, Intel Xeon Platinum 8488C).", "RPBE single point, with a search for lower electronic states, 5 runs (96 to 101 atoms): 274 to 788 s each on 16 vCPUs (AMD EPYC, AMD EPYC 9755, Intel Xeon, Intel Xeon Platinum 8375C).", "r²SCAN+rVV10 force constants by finite differences in the DFT code, 8 runs (96 to 101 atoms): 4,792 to 8,249 s each on 16 vCPUs (AMD EPYC 9755, Intel Xeon 6975P-C).", "r²SCAN+rVV10 force constants by finite differences in the DFT code (5 atoms): 59 s on 8 vCPUs (AMD EPYC).", "r²SCAN+rVV10 search for saddles and their ends in the DFT code, with the learned potential PET-MAD choosing the steps (101 atoms): 54,661 s on 32 vCPUs (Intel Xeon Platinum 8488C).", "rev-vdW-DF2 single points on 3 structures in the DFT code, with a search for lower electronic states (101 atoms): 1,028 s on 32 vCPUs (AMD EPYC 9755).", "RPBE single points on 3 structures in the DFT code, with a search for lower electronic states (101 atoms): 992 s on 32 vCPUs (Intel Xeon 6975P-C)."]}